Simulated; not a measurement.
{"step": "Al(CH3)3F* + MoF4* → Al(CH3)2F* + Mo(CH3)F4*", "face": "Mo(110)", "about": "Part of a network of reactions for the thermal atomic layer deposition of Mo on itself. The slab was cut from the crystal at rev-vdW-DF2's lattice (a = 3.149 Å), and is 6.7 Å thick, with its lowest 50% of atoms held. In rev-vdW-DF2's tests of this slab with Cl, CO and an adatom, a finer k-mesh than the energies' moved an energy of adsorption by up to 0.03 eV (1.5%), a wider cell (where the site was the same) by 0.02 eV (0.8%), and more held layers by 0.02 eV (0.9%), where the percentages are of those energies' mean size. ", "method": "Plane-wave PAW DFT in our DFT code. rev-vdW-DF2 made the structures and vibrations, from starts that learned potentials proposed, and r²SCAN+rVV10, optB88-vdW and RPBE are single points on those structures. optB88-vdW is close kin to rev-vdW-DF2, so their agreement shows little, and RPBE has no dispersion, so it binds large fragments too weakly. A star marks what is adsorbed. Each fragment is alone in its cell on a clean face, where a film that grows is crowded and rough. Energies are electronic, with no zero-point energy unless they say so. The slab is Mo100, with its lowest 50 atoms held, in a cell of 1.75 nm² by 25 Å, with a dipole correction. Its k-mesh is 2×2 shifted for structures and 3×3 for energies, which are extrapolated from a Gaussian smearing of 0.2 eV. Each energy had a search for lower electronic states. rev-vdW-DF2's also tested for a magnet, and the other methods have spin only where it found one. Wavenumbers are with the slab held still, so by the reduced mass the stretch of a bond to one of its atoms is too low, by up to about half where that atom is much the lighter. Reactants and products are each at their lowest found, and apart, from runs that aren't among those timed here. Atoms count as bonded within 1.22 times the sum of their covalent radii plus 0.1 Å, and hollows of different stacking aren't told apart.", "search": "The learned potential PET-MAD began 18 scans and 40 guesses with the bonds half made, and refined the lowest, which it also tried at 24 other places. Another learned potential climbed from 32 copies of the lowest tops. DFT tried 2 of the lowest paths, and a lower one may exist. Moves between sites and conformers are taken to be faster than the step. One calculator jumped between all these structures, which is the likely cause of any warning on its trajectory's energy.", "known_errors": ["Against 15 barriers of small molecules on Ru, Rh, Ir and NiAl, derived from measurements (three are those of functionals that match molecular beams, one of them RPBE), the mean absolute error was 0.41 eV (46% of the mean size) in rev-vdW-DF2, 0.50 (55%) in r²SCAN+rVV10, 0.35 (39%) in optB88-vdW and 0.16 (18%) in RPBE. On average rev-vdW-DF2 put the 7 from the gas 0.56 eV (77%) too low, the 5 splittings on the surface 0.29 eV (31%) too low and the 3 recombinations 0.28 eV (22%) too high. In rev-vdW-DF2, 29 differences between them of over 0.2 eV (0.87 on average) were 58% off, and 86% had the right sign. So rev-vdW-DF2 missed our pass mark (0.2 eV and 25%, with differences under 50% off and 85% right in sign). RPBE met it. Trends between faces are barely tested. No measured case had a halogen, a precursor or a large ligand, or was on Mo or a silicide.", "In all 26 whole reactions that were checked against tabulated enthalpies (of metal halides, carbonyls and RuO₄), all four methods put the way from the gaseous precursor to the film too far uphill, by a mean 1.6 to 1.9 eV a molecule (47% to 57% of the mean size). Their spread doesn't show this error, and how it's shared among the steps is unknown.", "A random 162 steps were searched again on PET-MAD alone, about three times as hard and from another seed. In rev-vdW-DF2 its top was over 0.1 eV lower (about 14% of a typical barrier) in 24, and that much higher in 11. Only 10 of the lower ones were converged saddles that lead to the products, and those were at most 0.5 eV lower.", "As a test of the program alone, VASP made r²SCAN+rVV10 single points on the same structures for 1099 steps of smaller fragments without spin. Its barriers differed from our DFT code's by a mean 0.004 eV (0.6% of their mean size), and by at most 0.03."], "outcome": "The top is a saddle that was converged on DFT's forces, with a negative curvature along its mode. DFT relaxations from its two sides gave the structures before and after it. Those could stop at 0.05 eV/Å, so either may be a shelf and no true minimum.", "top_above_the_reactants_eV": {"rev-vdW-DF2": 1.02, "r²SCAN+rVV10": 0.97, "optB88-vdW": 1.03, "RPBE": 1.45, "range": "0.48 eV, 43% of their mean size (0.06 eV without RPBE)"}, "reaction_energy_eV": {"rev-vdW-DF2": -0.21, "r²SCAN+rVV10": -0.16, "optB88-vdW": -0.17, "RPBE": -0.34, "range": "0.18 eV, 82% of their mean size (0.05 eV without RPBE)", "signs": "agree"}, "rates": {"about": "By transition-state theory, at kT/h over the highest in free energy of the top and the two sides, with no tunnelling, diffusion or count of equivalent paths. Where two fragments meet, a constant is per site, and is to be multiplied by both coverages. The adsorbate's atoms vibrate harmonically on a rigid slab, with imaginary modes and those under 50 cm⁻¹ raised to that, which understates the entropy of what is loosely bound.", "°C": [200, 300, 400], "forward": {"rev-vdW-DF2_zero_point_change_to_the_top_eV": -0.01, "rev-vdW-DF2_prefactor_over_the_top_at_300_°C_per_s": "1.6e+12", "log10_rate_constant_per_s": {"rev-vdW-DF2": [1.4, 3.3, 4.7], "r²SCAN+rVV10": [1.9, 3.7, 5.0], "optB88-vdW": [1.2, 3.2, 4.5], "RPBE": [-3.2, -0.5, 1.4], "range": [5.1, 4.2, 3.6], "range_without_RPBE": [0.7, 0.5, 0.5]}}, "backward": {"rev-vdW-DF2_zero_point_change_to_the_top_eV": -0.01, "rev-vdW-DF2_prefactor_over_the_top_at_300_°C_per_s": "1.2e+12", "log10_rate_constant_per_s": {"rev-vdW-DF2": [-0.9, 1.4, 3.0], "r²SCAN+rVV10": [0.1, 2.2, 3.7], "optB88-vdW": [-0.7, 1.5, 3.1], "RPBE": [-6.9, -3.5, -1.2], "range": [7.0, 5.7, 4.9], "range_without_RPBE": [1.0, 0.8, 0.7]}}}, "in_rev-vdW-DF2": {"apart": {"Al(CH3)3F*": "Al to 3 Mo; C to 1 Mo (×2); H to 1 Mo (×2); F to 1 Mo", "MoF4*": "Mo to 4 Mo; F to 1 Mo (×4)", "Al(CH3)2F*": "Al to 3 Mo; C to 1 Mo; F to 1 Mo", "Mo(CH3)F4*": "Mo to 4 Mo; C to 1 Mo; H to 1 Mo; F to 1 Mo (×3)"}, "along_the_path": {"before": {"eV_against_the_top_on_the_structures_mesh": -1.09, "parting_Al1–C10_Å": 2.05, "forming_C10–Mo15_Å": 4.16, "bonded": "Al to 3 Mo; C to 1 Mo (×2); H to 1 Mo (×2); F to 1 Mo (×5); Mo to 4 Mo"}, "top": {"eV_against_the_top_on_the_structures_mesh": 0.0, "parting_Al1–C10_Å": 2.51, "forming_C10–Mo15_Å": 2.52, "bonded": "Al to 3 Mo; C to 1 Mo (×2); H to 2 Mo; F to 2 Mo (×2); Mo to 4 Mo; F to 1 Mo (×3)"}, "after": {"eV_against_the_top_on_the_structures_mesh": -1.02, "parting_Al1–C10_Å": 3.92, "forming_C10–Mo15_Å": 2.12, "bonded": "Al to 3 Mo; C to 1 Mo; F to 2 Mo (×2); Mo to 4 Mo; F to 1 Mo (×3)"}}, "at_the_top": {"bonds_to_the_slab_Å": {"Al1–Mo(s)": [2.8, 2.89, 2.91], "C6–Mo(s)": [2.52], "C10–Mo(s)": [2.64], "H12–Mo(s)": [2.06, 2.17], "F14–Mo(s)": [2.25, 2.35], "Mo15–Mo(s)": [2.46, 2.91, 3.03, 3.1], "F16–Mo(s)": [2.2], "F17–Mo(s)": [2.28, 2.39], "F18–Mo(s)": [2.12], "F19–Mo(s)": [2.17]}, "own_bonds_Å": {"Al1–C2": 1.97, "Al1–C6": 2.05, "Al1–C10": 2.51, "Al1–F14": 1.94, "C10–Mo15": 2.52, "H12–Mo15": 2.08, "Mo15–F16": 2.01, "Mo15–F17": 2.21, "Mo15–F18": 2.04, "Mo15–F19": 2.07}, "bader_charge_e": -2.07, "bader_charges_e": {"Al1": 2.06, "C2": -0.68, "C6": -0.74, "C10": -0.51, "F14": -0.84, "Mo15": 1.31, "F16": -0.67, "F17": -0.71, "F18": -0.66, "F19": -0.69}, "work_function_eV": {"clean": 4.84, "with_it": 4.68}, "d_band_centre_of_the_bonded_atoms_when_clean_eV": -0.2, "largest_move_of_a_slab_atom_Å": 0.16, "wavenumbers_cm-1": "260i 61 64 80 87 104 123 124 141 155 175 183 203 213 216 231 242 252 258 265 273 286 308 315 332 344 358 400 430 447 465 480 515 620 623 658 669 687 796 1002 1175 1183 1202 1304 1317 1369 1401 1407 2375 2602 2929 2931 2999 3004 3009 3060 3176", "structure_Å": "Al1 0.00 0.00 2.42; C2 0.36 0.85 4.17; H3 -0.34 0.51 4.95; H4 0.28 1.94 4.10; H5 1.38 0.61 4.50; C6 -0.35 -2.02 2.58; H7 -0.64 -2.89 1.93; H8 0.58 -2.35 3.07; H9 -1.17 -2.02 3.31; C10 -2.38 0.79 2.55; H11 -2.17 0.01 3.28; H12 -2.78 0.50 1.53; H13 -2.45 1.82 2.90; F14 1.85 -0.21 1.87; Mo15 -4.74 0.05 2.08; F16 -6.57 0.86 2.25; F17 -4.53 2.25 1.88; F18 -5.95 -1.59 2.22; F19 -3.46 -1.56 2.24; Mo(s) -0.57 -1.65 0.10; Mo(s) -1.33 0.94 0.14; Mo(s) 1.30 0.99 0.04; Mo(s) -4.12 0.99 -0.11; Mo(s) 2.27 -1.61 0.03; Mo(s) -6.00 -1.68 0.10; Mo(s) -6.94 0.96 0.09; Mo(s) -3.25 -1.67 0.08; Mo(s) -5.07 3.52 0.07"}}, "notes": ["Whatever has over nine atoms other than H is in a wider cell than the rest. Each energy is taken against its own cell's clean slab."], "doubts": ["Some of these results are doubtful; see the notes after them."], "notes_on_the_results": {"doubts": ["Al(CH3)2F* has a pose 0.16 eV lower in rev-vdW-DF2 that counts as broken, though its Al–C distance is only 2.73 Å, so its energy depends on where a bond is taken to end."]}, "run_times": ["a search for a fragment's poses with the learned potential PET-MAD (114 atoms): 670 s on 16 vCPUs (AMD EPYC).", "a search for a step's saddles with the learned potential PET-MAD (119 atoms): 2,804 s on 16 vCPUs (AMD EPYC).", "rev-vdW-DF2 search for a saddle and its ends in our DFT code, with the learned potential PET-MAD choosing the steps (119 atoms): 4,177 s on 16 vCPUs (AMD EPYC).", "rev-vdW-DF2 relaxation of a slab in our DFT code (100 atoms): 112 s on 16 vCPUs (AMD EPYC).", "rev-vdW-DF2 single point on a slab in our DFT code, with a search for lower electronic states, 3 runs (100 to 119 atoms): 64 to 1,605 s each on 16 vCPUs (AMD EPYC, Intel Xeon).", "r²SCAN+rVV10 single point on a slab in our DFT code, with a search for lower electronic states, 2 runs (100 to 119 atoms): 253 to 851 s each on 16 vCPUs (AMD EPYC, Intel Xeon).", "optB88-vdW single point on a slab in our DFT code, with a search for lower electronic states, 2 runs (100 to 119 atoms): 78 to 106 s each on 16 vCPUs (AMD EPYC).", "RPBE single point on a slab in our DFT code, with a search for lower electronic states, 2 runs (100 to 119 atoms): 63 to 208 s each on 16 vCPUs (AMD EPYC, Intel Xeon).", "searches for saddles and their ends with a learned potential, and not DFT (119 atoms): 38 s on one shared H100.", "rev-vdW-DF2 force constants of an adsorbate by finite differences in our DFT code, 4 runs (119 atoms): 1,181 to 3,150 s each on 16 vCPUs (AMD EPYC, Intel Xeon)."]}